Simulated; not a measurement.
{"formula": "RuPt5", "space_group": "C2/m", "property": "Mössbauer parameters", "of": {"nucleus": "99Ru"}, "method": {"name": "r²SCAN", "program": "dft", "known_error": "In our tests its isomer shifts missed 11 measured ones by 0.06 mm/s on average, of a range of 1.9."}, "notes": ["The parameters are for atoms at rest. Velocities are for the γ ray of 89.4 keV. The coupling is eQVzz, for the excited level's tabulated quadrupole moment Q of +231 mb (Stone, IAEA, INDC(NDS)-0833, 2021).", "The hyperfine field rests on the calculated magnetic order, leaves out its orbital and dipolar parts, which can be as large, and isn't given as a value. In our tests on two oxides, with parallel spins, it was 0.9 and 2.9 times the measured one.", "The isomer shift is against Ru metal, from the density at the nucleus by a straight line that is fitted to the measured shifts of 11 sites. Four of those are complex ions, which we calculated in salts of our own choice. We haven't compared this nucleus's calculated couplings with measured ones.", "Spin–orbit coupling is left out, which can move the gradients at and beside Pt. In our tests it moved some heavy elements' by next to nothing, and Bi's in Bi₂Se₃ by over half.", "The gradients are those of the magnetic state, whose order, uneven filling of the orbitals or slight distortion can give a site a gradient or an asymmetry that the structure's symmetry forbids.", "The remaining notes are on the crystal's structure and ground state.", "A non-collinear magnetic order, of which none was calculated, may be lower.", "The magnetic orders were compared without spin–orbit coupling, which is strong on Ru, and can change which is lowest.", "r²SCAN can give a metal moments that are too large, or that the real one lacks, and can choose the wrong order."], "caution": "Some of these results are doubtful; see the notes after them.", "values": {"sites": {"Ru": {"isomer_shift_mm_per_s": -0.34, "quadrupole_coupling_mm_per_s": 0.09, "Vzz_1e21_V_per_m2": 1.1, "asymmetry": 0.55, "Vzz_axis": "at 40° to its shortest bond (to Pt)", "contact_hyperfine_field_T": null}}}, "structure": {"cell": {"a": 12.11, "b": 2.764, "c": 5.54, "beta": 103.08}, "sites": [["Ru", "2a", 0, 0, 0], ["Pt", "2c", 0, 0, 0.5], ["Pt", "4i", 0.3355, 0, 0.6719], ["Pt", "4i", 0.3368, 0, 0.1648]], "relaxed_in": "r²SCAN", "starting_structure": "a calculated one from the Alexandria database"}, "ground_state": {"method": "r²SCAN", "program": "dft", "energy_above_hull_meV_per_atom": 28, "magnetic_order": "antiferromagnetic"}, "notes_on_the_results": {"notes": ["At Ru, a coarser mesh of k-points changes the quadrupole coupling by 0.01 mm/s.", "At Ru the calculation gives a contact hyperfine field of size 25.6 T.", "By Löwdin's projections, Ru's d orbitals hold 7.15 electrons, and dxy + dx²−y² − (dxz + dyz)/2 − dz² is +0.05, with z along the axis of Vzz. These counts move charge from anions to cations, so they compare only between sites with like neighbours, and to about 0.03 electron. A positive imbalance makes Vzz more positive, but uneven p orbitals, which aren't counted, often outweigh it.", "The remaining notes are on the crystal's structure and ground state.", "Another structure of this formula, one from Alexandria in space group P4/mmm, lies 21 meV per atom below the crystal."]}, "run_times": {"this_property": ["r²SCAN single point with electric field gradients, 2 runs (12 atoms, spin-polarised): 58 s (540 k-points) and 3.3 min (1,152 k-points) on 16 vCPUs (AMD EPYC).", "r²SCAN single point (12 atoms, 640 k-points, spin-polarised): 1.9 min on 16 vCPUs (AMD EPYC).", "Together these used 99 vCPU-minutes."]}}